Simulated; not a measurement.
{"formula": "Al5C3N", "space_group": "P6_3mc", "property": "vacancy", "of": {"defect": "Al vacancy", "site": ["Al", "2b", "1/3", "2/3", 0.3028], "charge": 0}, "method": {"name": "r²SCAN supercell, relaxed in a fixed cell", "program": "dft", "known_error": "In 25 pure metals the vacancy's energy was 0.3 eV from the measured one on average and up to 1.1 eV off, and five vacancies other than O's in compounds with a gap were 0.2 to 1.1 eV too low; no alloy or metallic compound was checked, and of magnetic compounds only two oxides, whose O vacancies were 0.3 and 0.9 eV too high."}, "notes": ["It is in a supercell of 126 atoms that repeats every 8.7 Å.", "In the compound the chemical potential of Al is at most its element's, and wherever it is lower, the vacancy costs less by as much.", "Only the neutral defect was calculated, though in a crystal with a gap a charged one may cost less.", "An element's sites are numbered in the order in which the structure lists them.", "The remaining notes are on the crystal's structure and ground state.", "A real form can lie above another if it is made at high pressure or temperature. DFT can also misrank two forms, as r²SCAN puts rutile above anatase, and hcp Co above bcc.", "The gap in r²SCAN is typically 20 to 30% too narrow, by our tests."], "caution": "Some of these results are doubtful; see the notes after them.", "structure": {"cell": {"a": 3.289, "c": 21.682}, "sites": [["Al", "2a", 0, 0, 0], ["Al", "2a", 0, 0, 0.1883], ["Al", "2b", "1/3", "2/3", 0.0846], ["Al", "2b", "1/3", "2/3", 0.3028], ["Al", "2b", "1/3", "2/3", 0.8946], ["C", "2a", 0, 0, 0.0985], ["C", "2a", 0, 0, 0.3455], ["C", "2b", "1/3", "2/3", 0.9817], ["N", "2b", "1/3", "2/3", 0.218]], "relaxed_in": "r²SCAN", "starting_structure": "a measured one from the Crystallography Open Database"}, "values": {"formation_energy_with_its_atom_put_in_its_element_eV": 2.96, "the_same_with_no_atom_moved_eV": 6.35, "element_as": "fcc Al (space group Fm-3m)", "change_of_net_moment_muB": null}, "ground_state": {"method": "r²SCAN", "program": "dft", "energy_above_hull_meV_per_atom": 55, "magnetic_order": "none"}, "notes_on_the_results": {"notes": ["Of the sites that DFT relaxed, the cheapest is Al4.", "Relaxing moves the nearest atoms: 1 N by 0.35 Å outwards; 3 C by 0.18 Å outwards. The only distance that shortens by 0.4 Å or more, to under 3.6 Å, is Al–N, from 2.89 to 2.02 Å.", "It has no moment in this cell, where both spins share an odd number of electrons equally, though a lone vacancy would have at least one unpaired. The crystal's gap in r²SCAN is 1.15 eV, and the vacancy leaves 3.0 holes in the valence band or near it. Electrons or holes crowd the band of so small a cell, and an estimate of that, 0.57 eV, has been taken off the energy. Even so, the vacancy's energy can lie 0.5 eV from a lone one's.", "Many real oxides, nitrides and halides trap a hole on one or two anions beside a cation's vacancy, and a functional without exact exchange tends to spread it. So such a vacancy's empty levels may lie much deeper in the gap, and nothing here shows that it is a shallow acceptor.", "A learned potential (PET-OMat) gave DFT its first guesses, and found no other low minimum by pushing the atoms around this vacancy. From the undistorted crystal, DFT reached the same energy. Also relaxed: Al5, 0.37 eV higher (its largest move is C's 0.17 Å). Further sites were relaxed only with that potential, which puts Al2, Al3 and Al1 higher, though it can misrank them.", "The remaining notes are on the crystal's structure and ground state.", "Another structure of this formula, one from the Materials Project in space group P6_3/mmc, lies 9 meV per atom below the crystal."]}, "run_times": {"this_property": ["The learned potential PET-OMat, relaxations of a supercell with a vacancy (125 atoms, 5 defect positions): 90 s on 16 vCPUs (Intel Xeon).", "r²SCAN relaxation in a fixed cell, 5 runs (9 k-points): from 50 s (125 atoms, 5 steps) to 1.7 min (125 atoms, 10 steps) on 16 vCPUs (AMD EPYC), summing to 5.9 min.", "r²SCAN single point, 10 runs (125 atoms): from 30 s (9 k-points) to 74 s (12 k-points, spin-polarised) on 16 vCPUs (AMD EPYC), summing to 9.5 min.", "r²SCAN single point, 2 runs (18 atoms): 16 s (63 k-points) and 19 s (84 k-points) on 4 vCPUs (AMD EPYC).", "Together these used 4.5 vCPU-hours.", "Its runs, timed or not, include those on the perfect crystal, but not any shared ones behind its element's energy."]}}